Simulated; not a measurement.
{"formula": "Si2ON2", "space_group": "Cmc2_1", "property": "point defect", "of": {"defect": "Na on Si's site"}, "method": {"name": "HSE06 supercell at one k-point, with the atoms relaxed from where r²SCAN left them after a search in PBEsol, and corrected for its size, with r²SCAN's changes of energy in a larger supercell of 160 atoms", "program": "VASP 6.6.1, with our DFT code for the band gap and the permittivities, and pydefect 0.10.1 for the correction", "known_error": "This sort of defect wasn't checked systematically, but donors' levels deeper than 0.1 eV were 0.3 eV from measured ones on average, and anion vacancies' 0.5 eV; it binds localised holes less deeply than our study in r²SCAN, by up to 2 eV in the widest gaps; those tests had no larger supercell and no relaxation in the hybrid. This method failed a later check on impurities of many sorts, though it would have passed without the cases in Ge. It missed 11 of 52 measured levels, and we allowed at most a fifth. With each missed one put at a band edge, it was off by 17% of the gap on average, and a guess of mid-gap by 24%. That leaves out 54 more, which it hadn't settled or hadn't been run for. Of the 33 in hosts other than Ge it missed 2, and was off by 9%, against that guess's 24%."}, "notes": ["Charges from +3 to −3 were calculated, in a supercell of 80 atoms whose images lie 10.5 Å apart. There, at one mean-value k-point, away from Γ, VASP relaxed 66 defect structures with PBEsol, and then, with r²SCAN, the best at each charge that the defect held. A relaxation stops, often at its first step in the second functional, once it is predicted to gain under 4 meV more in the first or 8 meV in the second, and that gain is counted. One that runs out of steps may have up to 50 meV left. The size correction (after Kumagai and Oba) uses a static permittivity of 5.3 to 6.4 by axis.", "The remaining notes are on the crystal's structure and ground state.", "The gap in r²SCAN is typically 20 to 30% too narrow, by our tests."], "caution": "Some of these results are doubtful; see the notes after them.", "structure": {"cell": {"a": 8.885, "b": 5.501, "c": 4.856}, "sites": [["Si", "8b", 0.1768, 0.1506, 0], ["O", "4a", 0, 0.2108, 0.0513], ["N", "8b", 0.2183, 0.1241, 0.6552]], "relaxed_in": "r²SCAN", "starting_structure": "a measured one from the Crystallography Open Database"}, "values": {"host_band_gap_eV": 6.59, "stable_charges": null, "transition_levels": [{"charges": "+3/+1", "above_valence_band_eV": null, "below_conduction_band_eV": null}, {"charges": "+1/-2", "above_valence_band_eV": null, "below_conduction_band_eV": null}, {"charges": "-2/-3", "above_valence_band_eV": 3.03, "below_conduction_band_eV": 3.56}], "capture_of_a_carrier": {"charge_before": -2, "captures": "electron", "zero_phonon_line_eV": 3.56, "relaxation_energy_eV": 1.57, "mean_phonon_energy_meV": null, "huang_rhys_factor": null, "classical_barrier_to_nonradiative_capture_eV": null, "emission_peak_if_radiative_eV": 2.0, "emission_width_at_300_K_eV": 0.86}}, "ground_state": {"method": "r²SCAN", "program": "our DFT code", "energy_above_hull_meV_per_atom": 0, "magnetic_order": "none"}, "notes_on_the_results": {"notes": ["VASP then relaxed the perfect cell and eight of the defect's structures in HSE06, on the same lattice. The perfect cell's atoms moved by up to 0.03 Å, which gained 0.02 eV, and the defect's structures were given the same moves beforehand. The valence-band top is the perfect cell's highest level, moved by r²SCAN's step from its k-point to the true top. The gap of 6.59 eV is HSE06's by our DFT code on r²SCAN's structure, less the 0.02 eV by which relaxing narrowed it at the cell's k-point.", "With r²SCAN, VASP also relaxed the states that are stable or nearly so in a larger supercell, of 160 atoms whose images lie 13.2 Å apart, and corrected them likewise. That changed their energies by +0.18 eV at +3, +0.04 eV at +1, −0.17 eV at −2 and −0.33 eV at −3. HSE06 wasn't run in that cell, and its energies at those charges are given the same changes. A still larger cell might move a level by up to as much again, either way.", "As the Fermi level rises through the gap, the defect's charge seems to go from +3 to +1, then −2, then −3. (+3/+1) isn't settled: at a charge of +2, its electron might trap itself in so polar a crystal, and no distortion that would trap it was calculated. Whatever that state's energy, the charges +3 and +1 cross 1.08 eV above the valence-band top and 5.51 eV below the conduction-band bottom. The charge of +1 may not be stable at all, since the state at a charge of +2 may lie lower. (+1/−2) isn't settled: at a charge of 0, its electron might trap itself in so polar a crystal, and no distortion that would trap it was calculated. The charge of +1 may not be stable at all, since the state at a charge of −1 may lie lower. The charge of −2 may not be stable at all, since the state at a charge of 0 may lie lower. (−2/−3) lies 3.03 eV above the valence-band top and 3.56 eV below the conduction-band bottom.", "Counting from the valence-band top, the study from r²SCAN's energies, in HSE06's gap of 6.61 eV on r²SCAN's structure, has (+3/+1) unsettled at 1.03 eV; (+1/−2) unsettled at 2.12 eV; (−2/−3) at 3.54 eV. That study's energy at a charge of −2 isn't plain r²SCAN's, whose self-interaction tends to spread a carrier. The trapped hole's energy is taken from its orbital, as calculated in the same structure without that carrier. Not all of that study's levels are settled.", "At a charge of −3, it has 1 O at 2.00 Å and 3 N at 2.10 to 2.17 Å, where Si had 1 O at 1.62 Å and 3 N at 1.72 Å, and lies 0.3 Å off the site, and one O atom has moved 0.8 Å away from the defect's site. At a charge of −2, with one unpaired electron and 75% of the atoms' spin on one N, it has 1 O at 2.05 Å and 3 N at 2.27 to 2.48 Å, where Si had 1 O at 1.62 Å and 3 N at 1.72 Å (of which 1 N is now 3.63 Å away), and lies 1.8 Å off the site. At a charge of +1, it has 2 O at 2.11 to 2.41 Å and 2 N at 2.48 to 2.53 Å, where Si had 1 O at 1.62 Å and 3 N at 1.72 Å (of which 3 N are now 3.11 to 3.77 Å away), and lies 3.0 Å off the site, and one N atom has moved 1.8 Å towards the defect's site, and two N have formed a bond of 1.31 Å. At a charge of +3, it has 2 O at 2.19 to 2.42 Å and 1 N at 2.65 Å, where Si had 1 O at 1.62 Å and 3 N at 1.72 Å (of which 3 N are now 3.06 to 3.93 Å away), and lies 2.5 Å off the site, and one N atom has moved 1.9 Å off its site, and two N have formed a bond of 1.30 Å.", "The defect's own relaxation in HSE06 gained 0.03 eV at +3, 0.02 eV at +1, 0.04 eV at −2 and 0.01 eV at −3. With self-interaction taken out, the study in r²SCAN traps a hole 3.54 eV from the valence-band top, at a charge of −2. Methods can differ by half an eV or more on such a carrier, even on one structure.", "At a charge of −2 the defect can capture an electron from the conduction-band bottom, which frees 3.56 eV. The atoms then rearrange, by 8.4 amu^½ Å in mass-weighted distance, and give 1.57 eV to phonons, so the emission peaks at 2.00 eV. Of that relaxation, 0.35 eV is the correction for the cell's size, mostly for the ions' polarisation beyond it. The motion and its forces are only those within the cell. An atom moves by 1.5 Å or more, so that distance is too long if a like site lies nearer. By the forces that set off that motion, the phonons' mean energy is 77 meV, and so the Huang–Rhys factor is 20. That makes the band 0.82 eV wide at half its height in the cold, and 0.86 eV at 300 K. The two states' parabolas cross 0.64 eV up, which is the classical barrier to capture without light. Any error in HSE06's gap passes into these energies. One pair of parabolas doesn't describe so long a move, so the phonons' energy, the Huang–Rhys factor and the barrier can't be trusted. In our one test, HSE06 put the emission of C in GaN 0.6 eV too low.", "These further numbers aren't settled. States at a charge of +2, 0 and −1 aren't counted, since a carrier is held only weakly or loosely, and a distortion that wasn't calculated might trap it. If they are counted, then by HSE06's own states, at +3, +2, +1, 0, −1, −2 and −3, the metastable (+3/+2) lies 1.90 eV above the valence-band top, (+1/−1) lies 2.29 eV above the valence-band top, (−1/−2) lies 2.38 eV above the valence-band top, the metastable (+1/0) lies 2.82 eV above the valence-band top, the uncounted state at a charge of 0 misses being stable by 0.53 eV and the uncounted state at a charge of +2 misses being stable by 0.82 eV.", "At a charge of +1 and +3 it has moved so far that it is really an interstitial beside a vacancy. This Na has no valence electron left to give once the defect's charge is −3, so at +1 and +3 the further holes are on the host's atoms. Only the nearest neighbours are listed, so longer bonds may be left out.", "HSE06 often makes so wide a gap too narrow, by a few tenths of an eV or, in the widest, by over 2 eV, so levels may lie further from one edge or both than is given, and one just inside the true gap may be missed.", "This defect has no settled list of stable charges in r²SCAN or HSE06, so the functionals aren't compared on those, or on whether it has donor or acceptor levels. The one level that can be compared is (−2/−3): r²SCAN, HSE06 and DD-RSH-CAM put it 54%, 46% and 52% of the way up their gaps, and differ by 8% of the gap. Levels that aren't settled in r²SCAN or HSE06 are left out of this comparison, and the functionals may differ more on those. These results aren't independent: each hybrid starts from r²SCAN's structures and spins and tries no other charge, and r²SCAN takes HSE06's band edges.", "Across a series of dopants on Si's site in this crystal, r²SCAN, HSE06 and DD-RSH-CAM mostly agree on the trend of the levels that all three give as values. Among 9 dopants, 36 pairs of those levels have the same charges and lie at least 5% of the gap apart in some functional, and all three put 34 of these pairs in the same order. That leaves out any level that one of them doesn't settle, on which they may agree less. On whether a dopant can turn positive, negative, both or neither anywhere in the gap, they agree for 6 of the 7 whose stable charges all three give."]}, "run_times": {"this_property": ["Our DFT code, r²SCAN single point (10 atoms, 72 k-points): 4 s on 4 vCPUs (AMD EPYC).", "Our DFT code, HSE06 single point with band energies (10 atoms, 60 k-points, bands at 2 k-points): 28 s on 16 vCPUs (AMD EPYC).", "Our DFT code, r²SCAN single point with band energies (10 atoms, 180 k-points, bands at 4 k-points): 5 s on 4 vCPUs (AMD EPYC).", "Our DFT code, r²SCAN DFPT Γ-point phonons, permittivity and Born charges with their ground state (10 atoms, 72 k-points, further k-points of its own for the field's response): 14 s on 16 vCPUs (AMD EPYC).", "pydefect, finite-size charge corrections, 90 runs: 1 to 4 s each on 4 vCPUs, summing to 3.5 min.", "Its runs, timed or not, include those on the perfect crystal, and the semilocal search for the defect's structures."]}}